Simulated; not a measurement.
{"formula": "Cu2AgZn2", "space_group": "P4/mbm", "property": "Bader charges", "method": {"name": "r²SCAN, with Bader's analysis of the density", "program": "our DFT code", "known_error": "In our tests on over 100 crystals, our DFT code's and VASP's mean charges of an element differed by 0.01 e in the median, and by about 0.3 e at most, in perchlorates, where our DFT code's match a calculation with all the electrons."}, "notes": ["A Bader charge is not an oxidation state: in a salt it's usually smaller, and in an alloy it also counts how the atoms share the space.", "Our own script averages the atoms' charges, and gives any maximum of the density on a bond between two like atoms of a non-metal or metalloid to those atoms.", "Electrons between the atoms, as in an electride, count as an atom's unless the density has a maximum there."], "values": {"mean_charges_e": {"Cu": -0.18, "Ag": -0.08, "Zn": 0.22}, "mean_basin_volumes_Å3": {"Cu": 12.9, "Ag": 17.4, "Zn": 12.6}}, "structure": {"cell": {"a": 7.067, "c": 2.742}, "sites": [["Cu", "4g", 0.1255, 0.6255, 0], ["Ag", "2a", 0, 0, 0], ["Zn", "4h", 0.3294, 0.8294, 0.5]], "relaxed_in": "r²SCAN", "starting_structure": "a calculated one from the Alexandria database"}, "ground_state": {"method": "r²SCAN", "program": "our DFT code", "energy_above_hull_meV_per_atom": 58, "magnetic_order": "none"}, "run_times": {"this_property": ["Our DFT code, r²SCAN single point with Bader charges (10 atoms, 600 k-points): 33 s on 4 vCPUs (AMD EPYC)."]}}